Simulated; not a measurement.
{"formula": "C2H6AlCl3Te", "space_group": "Pbcm", "property": "orbital make-up of the electronic states", "method": {"name": "r²SCAN+rVV10, with Löwdin's projections of the states", "program": "our DFT code", "known_error": "In our tests on 61 crystals, our DFT code and VASP agreed within 0.05 eV on a centre and 1 point on a share nine times in ten, but another choice of orbitals often changes a share by 10 to 60% of itself, and typically moves a centre by 0.1 eV, or by 0.3 for an early metal's d and 0.7 for a metal's p."}, "notes": ["Our DFT code projects the states on free atoms' orbitals, made orthogonal by Löwdin's method, and our own script averages over energy, so counts and shares are approximate.", "A shell's centre is the mean energy of the middle 80% of its filled states, over all its element's atoms, and its marks are the means around their 10% and 90% points. Its count includes its share of the bonds, so a formally empty shell has one too.", "The shares of the highest filled and the lowest empty state are means over any states that are degenerate with them. Those within 0.3 eV can differ, since a flatter band nearby can outweigh that state.", "The rest of the states lies in shells that aren't named, such as most elements' outer s, or in no orbital, as between the atoms.", "These states are calculated without spin–orbit coupling, which would split Te 5p.", "The remaining notes are on the crystal's structure and ground state.", "In a crystal of molecules, the gap in r²SCAN+rVV10 was typically 35 to 45% narrower than by G₀W₀ in our tests."], "structure": {"cell": {"a": 6.17, "b": 13.019, "c": 10.334}, "sites": [["Al", "4d", 0.0354, 0.0607, 0.25], ["C", "8e", 0.361, 0.6418, 0.6018], ["H", "8e", 0.2795, 0.6411, 0.5087], ["H", "8e", 0.4551, 0.7118, 0.615], ["H", "8e", 0.4607, 0.5737, 0.6138], ["Te", "4d", 0.1198, 0.8578, 0.25], ["Cl", "4d", 0.3092, 0.5775, 0.25], ["Cl", "8e", 0.1723, 0.1201, 0.0758]], "relaxed_in": "r²SCAN+rVV10", "starting_structure": "a measured one from the Crystallography Open Database"}, "values": {"filled_shells": {"Al 3p": {"electrons_per_atom": 1.5, "centre_eV": null, "lower_mark_eV": null, "upper_mark_eV": -1.8}, "C 2p": {"electrons_per_atom": 3.5, "centre_eV": -4.0, "lower_mark_eV": null, "upper_mark_eV": -1.9}, "H 1s": {"electrons_per_atom": 0.7, "centre_eV": -5.51, "lower_mark_eV": -11.8, "upper_mark_eV": -2.8}, "Te 5s": {"electrons_per_atom": 1.7, "centre_eV": -9.96, "lower_mark_eV": -13.3, "upper_mark_eV": -5.2}, "Te 5p": {"electrons_per_atom": 3.6, "centre_eV": -1.85, "lower_mark_eV": null, "upper_mark_eV": -0.2}, "Cl 3p": {"electrons_per_atom": 5.5, "centre_eV": -2.07, "lower_mark_eV": -3.9, "upper_mark_eV": -1.2}}, "shares_within_0.3_eV_of_the_valence_band_top_percent": {"Te 5p": 56, "Cl 3p": 29, "H 1s": 4, "Al 3p": 3, "C 2p": 3, "Te 5s": 2, "the rest": 3}, "shares_within_0.3_eV_of_the_conduction_band_bottom_percent": {"Te 5p": 37, "C 2p": 23, "Al 3p": 10, "Cl 3p": 3, "H 1s": 2, "the rest": 25}, "shares_of_the_highest_filled_state_percent": {"Te 5p": 54, "Cl 3p": 30, "Al 3p": 4, "C 2p": 3, "H 1s": 3, "Te 5s": 2, "the rest": 3}, "shares_of_the_lowest_empty_state_percent": {"Te 5p": 34, "C 2p": 20, "Al 3p": 11, "Cl 3p": 3, "H 1s": 2, "the rest": 29}}, "ground_state": {"method": "r²SCAN+rVV10", "program": "our DFT code", "energy_above_hull_meV_per_atom": 75, "magnetic_order": "none"}, "notes_on_the_results": {"notes": ["Part of Al 3p lies far down, among the s bands, which pull its lower mark down to −14.4 eV, and can pull its centre too, which comes out at −6.84 eV, so neither is given as a value.", "Part of C 2p lies far down, among the s bands, which pull its lower mark down to −5.8 eV, so that isn't given as a value.", "Part of Te 5p lies far down, among the s bands, which pull its lower mark down to −6.2 eV, so that isn't given as a value.", "Energies are from the valence-band top, and states are counted down to −12 eV, or −17 for Al 3p, C 2p, Te 5s, Te 5p and Cl 3p. A shell may have gaps between its marks, so its centre is a mean and needn't be a level. Weight in a distant band can pull a mark far out, and the centre too."]}, "run_times": {"this_property": ["Our DFT code, r²SCAN+rVV10 single point with density of states (52 atoms, 36 k-points, 270-point k-mesh for the density of states): 86 s on 16 vCPUs (AMD EPYC)."]}}